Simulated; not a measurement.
{"formula": "W6Co6C", "space_group": "Fd-3m", "property": "vacancy", "of": {"defect": "C vacancy", "charge": 0}, "method": {"name": "r²SCAN supercell, relaxed in a fixed cell", "program": "dft", "known_error": "In 25 pure metals the vacancy's energy was 0.3 eV from the measured one on average and up to 1.1 eV off; no alloy or metallic compound was checked, and of magnetic compounds only two oxides, whose O vacancies were 0.3 and 0.9 eV too high."}, "notes": ["It is in a ferromagnetic supercell of 104 atoms that repeats every 10.9 Å.", "In the compound the chemical potential of C is at most its element's, and wherever it is lower, the vacancy costs less by as much.", "The values leave out spin–orbit coupling.", "The remaining notes are on the crystal's structure and ground state.", "r²SCAN puts the magnetic metals Cr, Fe and Co too low in energy beside many of their compounds, so one that has been made can seem unstable, most of all where that element is among its competing phases.", "r²SCAN can give a metal moments that are too large, or that the real one lacks, and can choose the wrong order."], "structure": {"origin_choice": 2, "cell": {"a": 10.887}, "sites": [["W", "48f", 0.4278, 0.125, 0.125], ["Co", "16c", 0, 0, 0], ["Co", "32e", 0.2051, 0.2051, 0.2051], ["C", "8b", 0.375, 0.375, 0.375]], "relaxed_in": "r²SCAN", "starting_structure": "a calculated one from the Open Quantum Materials Database"}, "values": {"formation_energy_with_its_atom_put_in_its_element_eV": 2.58, "the_same_with_no_atom_moved_eV": 2.7, "element_as": "graphite (space group P6_3/mmc)", "change_of_net_moment_muB": 0.3}, "ground_state": {"method": "r²SCAN", "program": "dft", "energy_above_hull_meV_per_atom": 40, "magnetic_order": "ferromagnetic"}, "notes_on_the_results": {"notes": ["Relaxing moves the nearest atoms: 6 W by 0.06 Å inwards.", "A learned potential (PET-OMat) gave DFT its first guess, and found no other low minimum by pushing the atoms around this vacancy."]}, "run_times": {"this_property": ["The learned potential PET-OMat, relaxations of a supercell with a vacancy (103 atoms, 1 defect position): 36 s on 16 vCPUs (Intel Xeon).", "r²SCAN relaxation in a fixed cell, 2 runs (3×3×3 k-mesh, spin-polarised): 99 s (104 atoms, 4 steps) and 2.2 min (103 atoms, 5 steps) on 16 vCPUs (Intel Xeon).", "r²SCAN single point, 3 runs (spin-polarised): from 46 s (26 atoms, 432 k-points) to 6.3 min (103 atoms, 108 k-points) on 16 vCPUs (Intel Xeon), summing to 8.7 min.", "r²SCAN single point (26 atoms, 108 k-points, spin-polarised): 39 s on 4 vCPUs (Intel Xeon).", "Together these used 3.5 vCPU-hours.", "Its runs, timed or not, include those on the perfect crystal, but not any shared ones behind its element's energy."]}}